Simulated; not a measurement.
{"formula": "Ca4PtZn3", "space_group": "Pmm2", "property": "phonon-limited electrical resistivity", "method": {"name": "Harmonic phonons and their coupling to the electrons by linear response in PBEsol, with spin–orbit coupling, and then the Boltzmann equation, whose result our own script scales to the converged plasma energy", "program": "dft", "known_error": "In our tests on 16 heavy metals it gave 0.6 to 1.3 times the measured resistivities, and typically 0.85 times."}, "notes": ["The mesh of phonons stands for a supercell 11 Å wide. The electrons' smearing of 0.4 eV, with which the phonons were calculated, can hide a weak charge-density wave. For the sums over the Fermi surface, the phonons and their coupling were interpolated onto a much denser mesh.", "The resistivity that is given without an axis is the inverse of the conductivity's mean over directions, the mean free path is a mean too, and the plasma energy a root mean square.", "In our tests on 19 superconductors, which were without spin–orbit coupling, λ in PBEsol missed the value inferred from experiment by a factor of 1.4 on average.", "It's in PBEsol since we don't run r²SCAN's linear response with spin–orbit coupling."], "caution": "Some of these results are doubtful; see the notes after them.", "structure": {"cell": {"a": 4.176, "b": 4.364, "c": 11.059}, "sites": [["Ca", "1a", 0, 0, 0], ["Ca", "1b", 0, 0.5, 0.3036], ["Ca", "1c", 0.5, 0, 0.5252], ["Ca", "1d", 0.5, 0.5, 0.7981], ["Pt", "1a", 0, 0, 0.7198], ["Zn", "1b", 0, 0.5, 0.5983], ["Zn", "1c", 0.5, 0, 0.2188], ["Zn", "1d", 0.5, 0.5, 0.0938]], "relaxed_in": "r²SCAN", "starting_structure": "a calculated one from the Alexandria database"}, "values": {"resistivity_300K_microohm_cm": 30, "resistivity_by_axis_300K_microohm_cm": {"a": 33, "b": 20, "c": 55}, "resistivity_rise_300K_percent_per_K": 0.35, "resistivity_77K_microohm_cm": 5.8, "resistivity_of_8nm_wire_along_best_of_three_axes_300K_microohm_cm": 27, "current_weighted_mean_free_path_300K_nm": 6.5, "drude_lifetime_300K_fs": 12, "electronic_thermal_conductivity_by_wiedemann_franz_300K_W_per_m_K": 24, "plasma_energy_eV": 3.8, "plasma_energy_by_axis_eV": {"a": 3.7, "b": 4.6, "c": 2.7}, "root_mean_square_fermi_speed_1e6_m_per_s": 0.42, "states_of_both_spins_at_fermi_level_per_eV_per_atom": 0.74, "electron_phonon_coupling_lambda": 0.38, "transport_electron_phonon_coupling": 0.39, "phonon_energy_below_which_half_of_the_transport_coupling_lies_meV": 11, "phonon_energy_below_which_half_of_the_resistivity_at_77K_lies_meV": 9.5}, "ground_state": {"method": "r²SCAN", "program": "dft", "energy_above_hull_meV_per_atom": 25, "magnetic_order": "none"}, "notes_on_the_results": {"notes": ["The values aren't for the structure given, but for the one to which it relaxes again in PBEsol without spin–orbit coupling, where its volume is 3.1% smaller.", "The density of states is averaged over much less than 0.1 eV, and a mean over that range differs from it.", "In μΩ cm, the resistivity is 1207 times the transport coupling, λ_tr, over the square of the plasma energy in eV, times 0.98 for how fully 300 K excites the phonons, and times 0.93 for the rest: the current favours the states that scatter least, and the bands change within kT of the Fermi level. The rise with temperature and the value at 77 K are by Ziman's formula, which at 77 K lay 10 to 80% above the full Boltzmann equation in our tests.", "The wire is a square one along b, the best of three directions at right angles, whose walls scatter every electron diffusely. Wires in other directions may differ: in our two tests on cubic metals, they gave up to 7% more in NiAl, and about twice as much in ReO₃.", "The mean free path isn't scaled to the converged plasma energy, and its convergence with the mesh for the Fermi surface wasn't checked. With an eighth of the points on the mesh for the Fermi surface, the resistivity comes out 1% higher, and changes by up to 2% along single directions, and the wire's differs by 1%. The full mesh's density of states is within 3% of the converged one. The phonons' own mesh wasn't refined. The phonons were calculated directly at none of the wavevectors that would double the primitive cell, so an instability there could be missed."]}, "run_times": {"this_property": ["PBEsol single point, 2 runs (8 atoms): 7 s (50 k-points) and 21 s (432 k-points) on 4 vCPUs (Intel Xeon).", "PBEsol relaxation (8 atoms, 196 k-points, 5 steps): 19 s on 4 vCPUs (Intel Xeon).", "PBEsol+SOC DFPT electron–phonon coupling with its ground state, Boltzmann resistivity and Eliashberg equations (8 atoms, 243 k-points, 9-point q-mesh, 4,608-point fine k- and q-mesh): 42 min on 60 vCPUs (Intel Xeon).", "Together these used 42 vCPU-hours."]}}